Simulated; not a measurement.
{"step": "Rh(acac)(CO)2* → Rh(CO)2* + acac*", "covered_by": "CO*, 12 in the cell, or 7.6 a nm²", "abbreviations": {"acac": "acetylacetonate, C5H7O2"}, "face": "Rh(111)", "about": "Part of a network of reactions for the thermal atomic layer deposition of Rh on itself. The slab was cut from the crystal at rev-vdW-DF2's lattice (a = 3.811 Å), and is 6.6 Å thick, with its lowest 50% of atoms held. In rev-vdW-DF2's tests of this slab with Cl, CO and an adatom, a finer k-mesh than the energies' moved an energy of adsorption by up to 0.01 eV (0.6%), a wider cell (where the site was the same) by 0.04 eV (2.1%), and more held layers by 0.06 eV (3.0%), where the percentages are of those energies' mean size. The clean slab has no moment in rev-vdW-DF2, but r²SCAN+rVV10 has a magnetic state that is 3 meV an atom lower, which isn't used.", "method": "Plane-wave PAW DFT in our DFT code. rev-vdW-DF2 made the structures and vibrations, from starts that learned potentials proposed, and r²SCAN+rVV10, optB88-vdW and RPBE are single points on those structures. optB88-vdW is close kin to rev-vdW-DF2, so their agreement shows little. RPBE has no dispersion, so it binds large fragments too weakly, to the slab and to each other. A star marks what is adsorbed. Energies are electronic, with no zero-point energy unless they say so. PET-MAD ran with D3 dispersion. The slab is Rh100, with its lowest 50 atoms held, in a cell of 1.57 nm² by 25 Å, with a dipole correction. Its k-mesh is 2×2 shifted for structures and 3×3 for energies, which are extrapolated from a Gaussian smearing of 0.2 eV. Each energy had a search for lower electronic states. rev-vdW-DF2's also tested for a magnet, and the other methods have spin only where it found one. In a bond or a structure the slab's atoms are marked (s) and the layer's (l), and z is from the slab's highest atom under the layer alone. Atoms count as bonded within 1.22 times the sum of their covalent radii plus 0.1 Å, and hollows of different stacking aren't told apart. Wavenumbers are with the slab held still, so by the reduced mass the stretch of a bond to one of its atoms is too low, by up to about half where that atom is much the lighter. The layer is held still too, so the stretch of a heavy atom's bond to one of its light atoms can be several times too low. The layer's copies are spectators, and whatever the equation names is added to them. Every structure has that same count, which stay whole on the slab but are arranged anew, and its energy is taken against the layer alone, as its own search arranged it, which needn't be the lowest way. What is added can squeeze the spectators into the rest of a small cell, which can cost more than on a wide face at this coverage. Only a metal atom that is added, bare or in a complex, may bond to spectators, and not if one of its ligands is their like. Any other bond to one counts as another species, and so as another step. Whether such a layer would form, or last at a process's temperature, isn't tested here. Each reactant and product is at its lowest found, in a cell of its own with the whole layer. But Rh(acac)(CO)2* was sought by landing the free molecule, so a lower form may lie behind a barrier. A path may pass through such a form, and the values still count from the given one.", "the_layer_alone_in_rev-vdW-DF2": {"copies_by_their_bonds": {"C to 3 Rh": 9, "C to 1 Rh": 3}}, "search": "The learned potential PET-MAD began 32 scans, tried tops in 144 further arrangements of the spectators, and refined the lowest. Another search began from a low pose of Rh(acac)(CO)2* that DFT had relaxed. DFT tried only the lowest few paths, and a lower one may exist. Moves between sites, of the spectators too, are taken to be faster than the step.", "known_errors": ["Against 15 barriers of small molecules on Ru, Rh, Ir and NiAl, derived from measurements (three are those of functionals that match molecular beams, one of them RPBE), the mean absolute error was 0.41 eV (46% of the mean size) in rev-vdW-DF2, 0.50 (55%) in r²SCAN+rVV10, 0.35 (39%) in optB88-vdW and 0.16 (18%) in RPBE. On average rev-vdW-DF2 put the 7 from the gas 0.56 eV (77%) too low, the 5 splittings on the surface 0.29 eV (31%) too low and the 3 recombinations 0.28 eV (22%) too high. In rev-vdW-DF2, 29 differences between them of over 0.2 eV (0.87 on average) were 58% off, and 86% had the right sign. So rev-vdW-DF2 missed our pass mark (0.2 eV and 25%, with differences under 50% off and 85% right in sign). RPBE met it. Trends between faces are barely tested. No measured case had a halogen, a precursor or a large ligand, or was on Mo or a silicide.", "In all 26 whole reactions that were checked against tabulated enthalpies (of metal halides, carbonyls and RuO₄), all four methods put the way from the gaseous precursor to the film too far uphill, by a mean 1.6 to 1.9 eV a molecule (47% to 57% of the mean size). Their spread doesn't show this error, and how it's shared among the steps is unknown.", "That check is of clean faces. Among spectators only two values were checked, water's binding among O on Ru and CO's barrier to burning among O on Rh (with 0.44 of a layer, against the measured 0.5), and the mean absolute error was 0.18 eV (20% of the mean size) in rev-vdW-DF2, 0.33 (37%) in r²SCAN+rVV10, 0.18 (21%) in optB88-vdW and 0.27 (30%) in RPBE. These are too few for a pass.", "A lower arrangement may exist. A fragment that is no step's reactant has seldom had such a start.", "Of 161 random states and tops on covered faces, a search twice as long from another seed found one lower by over 0.1 eV for 29 (18%), by 1.12 eV at most, and only a higher one for 25. It found one for 1 of the 2 that had none.", "In 14 random cases with no spin in the narrower cells, VASP's r²SCAN+rVV10 gave the saddles' heights over their two ends within 0.008 eV of this program's on average (1.0% of their mean size), and 0.04 eV at worst."], "outcome": "On the lowest proposed path DFT found no saddle, and its start relaxed straight to the products. The top is no stationary point: DFT relaxed it with its reacting coordinates held where PET-MAD's path was highest, and with springs on any other bond within the adsorbate that was about to part.", "top_above_the_reactants_eV": {"covered": {"rev-vdW-DF2": 1.34, "r²SCAN+rVV10": 1.15, "optB88-vdW": 1.48, "RPBE": 2.69, "range": "1.54 eV, 92% of their mean size (0.33 eV without RPBE)"}, "clean": {"rev-vdW-DF2": 0.96, "r²SCAN+rVV10": 0.95, "optB88-vdW": 0.98, "RPBE": 0.9}}, "top_above_the_free_molecule_eV": {"covered": {"rev-vdW-DF2": -1.04, "r²SCAN+rVV10": -1.81, "optB88-vdW": -1.07, "RPBE": 2.88, "range": "4.69 eV, 276% of their mean size (0.77 eV without RPBE)", "signs": "differ, but only by RPBE's"}, "clean": {"rev-vdW-DF2": -2.31, "r²SCAN+rVV10": -2.99, "optB88-vdW": -2.29, "RPBE": 0.23}}, "entrance": "PET-MAD pressed the molecule through the layer onto the slab and lifted it off in several ways, and DFT relaxed only the highest point of the lowest one or two, with the height of its centre held and springs that keep its bonds from stretching far, which can raise it. A point whose layer then moved by over 0.8 Å is passed over, so the easiest way in may be lower. It lay 3.5 Å from the slab, and at -0.12 eV against the free molecule in rev-vdW-DF2. So no clear barrier over the gas was seen, but the potential may hide one further in. The layer moved by up to 0.8 Å in that relaxation, so a point further in may lie higher.", "rates": {"about": "By transition-state theory, at kT/h over the highest in free energy of the top and the two sides, with no tunnelling, diffusion or count of equivalent paths. Where two fragments meet, a constant is per site, and is to be multiplied by both coverages. The adsorbate's atoms vibrate harmonically on a rigid slab, with imaginary modes and those under 50 cm⁻¹ raised to that, which understates the entropy of what is loosely bound. They leave out the layer's own vibrations and the entropy of its arrangements. The products apart have no energy here, so no rise to them is counted.", "°C": [200, 300, 400], "forward": {"rev-vdW-DF2_zero_point_change_to_the_top_eV": -0.07, "rev-vdW-DF2_prefactor_over_the_top_at_300_°C_per_s": "2.5e+11", "log10_rate_constant_per_s": {"rev-vdW-DF2": [-2.1, 0.2, 1.9], "r²SCAN+rVV10": [-0.2, 1.9, 3.3], "optB88-vdW": [-3.6, -1.0, 0.9], "RPBE": [-16.5, -11.6, -8.2], "range": [16.3, 13.5, 11.5], "range_without_RPBE": [3.4, 2.9, 2.4]}}, "from_the_gas": {"about": "Of an ideal gas that is trapped at every collision, and then either leaves or takes this step, on 15 sites a nm². It assumes a free way to where the path begins, which may be a ready hole in the layer, so the real chance may be orders of magnitude lower.", "collisions_per_site_and_s_at_10_Pa": [5000.0, 4600.0, 4200.0], "log10_chance_per_collision_if_the_way_in_is_free": {"rev-vdW-DF2": [0.0, 0.0, -0.3], "r²SCAN+rVV10": [0.0, 0.0, 0.0], "optB88-vdW": [0.0, 0.0, -0.2], "RPBE": [-38.5, -33.1, -29.3], "range": [38.5, 33.1, 29.3], "range_without_RPBE": [0.0, 0.0, 0.3]}}}, "in_rev-vdW-DF2": {"apart": {"Rh(acac)(CO)2*": "Rh to 3 Rh; C to 1 Rh (×2)"}, "along_the_path": {"top": {"eV_against_the_top_on_the_structures_mesh": 0.0, "parting_Rh1–O15_Å": 2.34, "bonded": "Rh to 3 Rh; O to 1 Rh (×2); C to 1 Rh (×2); C to 3 Rh"}, "after": {"eV_against_the_top_on_the_structures_mesh": -0.24, "parting_Rh1–O15_Å": 3.31, "bonded": "Rh to 3 Rh; O to 1 Rh (×2); C to 1 Rh (×2); C to 3 Rh"}}, "at_the_top": {"bonds_to_the_slab_Å": {"Rh1–Rh(s)": [2.47, 2.7, 2.91], "O7–Rh(s)": [2.1], "C8–Rh(s)": [2.15], "O15–Rh(s)": [2.22], "C16–Rh(s)": [2.04, 2.08, 2.1], "C18–Rh(s)": [2.01]}, "own_bonds_Å": {"C2–C6": 1.5, "C6–O7": 1.25, "C6–C8": 1.5, "C8–C10": 1.5, "C10–C11": 1.5, "Rh1–O15": 2.34, "C10–O15": 1.26, "Rh1–O17": 2.21, "C16–O17": 1.23, "Rh1–C18": 1.92, "C18–O19": 1.18}, "bader_charge_e": -0.29, "bader_charges_e": {"Rh1": 0.48, "C2": 0.01, "C6": 0.84, "O7": -1.07, "C8": -0.12, "C10": 0.8, "C11": 0.02, "O15": -1.09, "C16": 0.64, "O17": -1.06, "C18": 0.85, "O19": -1.04}, "work_function_eV": {"the_layer_alone": 6.87, "with_it": 5.84}, "wavenumbers_cm-1": "37i 82 104 107 121 124 130 136 141 163 167 172 181 197 221 232 244 258 351 370 385 394 421 429 492 503 523 562 586 656 815 829 959 978 988 1007 1085 1115 1187 1202 1333 1341 1386 1404 1414 1422 1451 1511 1518 1824 2926 2943 3000 3010 3015 3072 3074", "to_the_nearest_spectators_Å": ["H9–O(l) 2.37", "O19–O(l) 2.75", "H5–O(l) 2.77"], "structure_Å": "Rh1 0.00 0.00 2.02; C2 2.77 3.22 3.95; H3 2.43 4.12 4.47; H4 2.57 2.32 4.56; H5 3.86 3.26 3.81; C6 2.12 3.04 2.62; O7 2.45 2.03 1.95; C8 0.99 3.93 2.17; H9 1.08 4.91 2.68; C10 -0.21 3.21 2.70; C11 -0.75 3.53 4.06; H12 -1.83 3.35 4.09; H13 -0.53 4.56 4.36; H14 -0.28 2.85 4.79; O15 -0.71 2.23 2.09; C16 2.25 -1.10 1.29; O17 1.96 -0.92 2.47; C18 -1.87 -0.42 2.03; O19 -2.55 -0.62 2.97; Rh(s) -1.78 -0.37 0.02; Rh(s) -0.44 1.96 -0.10; Rh(s) 0.96 -0.41 -0.22; Rh(s) 2.28 1.98 -0.14; Rh(s) 0.93 4.20 0.04; Rh(s) 2.27 -2.71 -0.03; Rh(s) 3.62 -0.39 -0.05; O(l) 0.96 7.27 2.57; O(l) -4.41 1.38 2.55; O(l) 6.29 2.82 2.55"}}, "notes": ["In RPBE the reactant lies above the free molecule at this structure, so barriers and rates from that state mean little there."], "notes_on_the_results": {"doubts": ["Another path has a saddle in rev-vdW-DF2, at +0.50 eV from this top."]}, "run_times": ["a search for a fragment's layers with the learned potential PET-MAD (162 atoms): 3,281 s on 16 vCPUs (AMD EPYC).", "anneals by molecular dynamics, and relaxations with a learned potential, and not DFT (124 atoms): 139 s on one shared H100.", "relaxations with a learned potential, and not DFT (124 atoms): 2 s on one shared H100.", "rev-vdW-DF2 relaxation of a slab in our DFT code, 4 runs (124 atoms): 182 to 451 s each on 16 vCPUs (AMD EPYC, Intel Xeon).", "rev-vdW-DF2 single point on a slab in our DFT code, with a search for lower electronic states, 3 runs (124 to 143 atoms): 210 to 1,522 s each on 16 vCPUs (AMD EPYC, Intel Xeon).", "a search for a fragment's poses with the learned potential PET-MAD (119 atoms): 940 s on 16 vCPUs (AMD EPYC).", "a search for a step's saddles with the learned potential PET-MAD, 3 runs (119 to 143 atoms): 2,220 to 7,551 s each on 16 vCPUs (AMD EPYC, Intel Xeon).", "a search for a fragment's poses among spectators with the learned potential PET-MAD (143 atoms): 1,768 s on 16 vCPUs (AMD EPYC).", "rev-vdW-DF2 search for a saddle and its ends in our DFT code, with the learned potential PET-MAD choosing the steps, 2 runs (143 atoms): 1,349 to 3,863 s each on 16 vCPUs (AMD EPYC).", "r²SCAN+rVV10 single point on a slab in our DFT code, with a search for lower electronic states, 2 runs (124 to 143 atoms): 574 to 1,208 s each on 16 vCPUs (AMD EPYC, Intel Xeon).", "optB88-vdW single point on a slab in our DFT code, with a search for lower electronic states, 2 runs (124 to 143 atoms): 132 to 226 s each on 16 vCPUs (AMD EPYC).", "RPBE single point on a slab in our DFT code, with a search for lower electronic states, 2 runs (124 to 143 atoms): 93 to 122 s each on 16 vCPUs (AMD EPYC).", "rev-vdW-DF2 force constants of an adsorbate by finite differences in our DFT code, 4 runs (143 atoms): 1,259 to 3,309 s each on 16 vCPUs (AMD EPYC, Intel Xeon)."]}